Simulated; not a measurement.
{"material": "amorphous SiO₂/largely crystalline HfO₂ with an oxide layer of 50% In and 50% Ti", "family": "dipole layers between amorphous silica and largely crystalline hafnia", "design": {"dopant": "In", "codopant": "Ti", "share": 50}, "added_cations_1e14_per_cm2": {"In": 3.63, "Ti": 3.63}, "method": "Learned potentials made this structure. NEP89 quenched the two films, and PET-MAD relaxed them, and then, with every mass set to 25 u, melted the middle of the stack at 5000 K, held it at 3200 K for 4.5 ps, cooled it to 1400 K in 9 ps and then to 100 K, and relaxed it. r²SCAN at 500 eV (PAW, Γ point, dipole correction) then relaxed it for up to 12 steps, towards 0.12 eV/Å. Atoms tagged 0 stayed where the potentials put them, and those tagged 2 moved as one body. The undoped stacks' and crystalline oxides' values were calculated beforehand in the DFT code, with the same PAW files. A threshold shift is the vacuum step of a blank, which is the same stack with a layer of HfO₂, less this stack's.", "check_against_measurements": "This method missed its check: for six elements, differences between mean shifts were 0.32 V off, where 0.25 was allowed and predicting no change gives 0.44. That supports a large change's direction, and not its size. The other quantities are unchecked. No measured shift was compared for In. Measured with Ti alone, in other stacks: about +0.25 V for 1 nm of its oxide (Maeng et al., Applied Physics Letters 96, 082905, 2010).", "limits": "There is no silicon channel, gate metal or fixed charge, and the layer was put at the interface by hand. The potentials have no explicit long-range electrostatics. PET-MAD's energies favour large dipoles more than r²SCAN's do, so it probably exaggerates differences between layers. The slab's free faces can set its gap. The melt's height is fixed by an assumed volume for each oxide, which the added thickness mostly repeats.", "note": "This is one small glass. Its step scatters from glass to glass by 0.6 to 1.2 V, depending on the layer, so only the mean of many is a prediction. A state's shares are as the DFT code divides it among the atoms, and another division would give other shares.", "zero_of_the_shifts": "The blank only adds HfO₂ to HfO₂, which should shift nothing, yet its vacuum step lies 0.26 ± 0.05 V from that of the stack with no layer, for an unknown cause. So the zero of these shifts is unsure by about that much, and those from the blank were mostly more negative than the measured ones. This layer's mean shift is negative from the blank and positive from the stack with no layer, so the calculation doesn't show which way it moves a threshold.", "threshold_shift_of_all_cells_V": {"mean": -0.048, "standard_error": 0.059, "cells": 126, "mean_from_the_stack_with_no_layer": 0.223}, "r2SCAN": {"vacuum_step_hafnia_less_silica_eV": -2.075, "slab_gap_eV": 3.144, "highest_filled_state_shares": {"O": 0.96, "Si": 0.02, "Hf": 0.01, "In": 0.0, "Ti": 0.0}, "lowest_empty_state_shares": {"O": 0.26, "Si": 0.0, "Hf": 0.07, "In": 0.02, "Ti": 0.65}, "threshold_shift_V": 0.647, "largest_force_left_eV_per_angstrom": 0.094, "dopants": {"In": {"effective_coordination_number": 4.49, "oxygen_bond_angstrom": 2.104, "share_of_its_oxygens_on_Si": 0.25, "share_of_its_oxygens_on_Hf": 0.75}, "Ti": {"effective_coordination_number": 4.25, "oxygen_bond_angstrom": 1.851, "share_of_its_oxygens_on_Si": 0.17, "share_of_its_oxygens_on_Hf": 0.78}}, "Si_O_Si_bridges": 43, "oxygens_on_one_Si": 10, "O_O_bonds": 0}, "structure_from_the_learned_potentials": {"cell_angstrom": [10.5, 10.5, 29.0], "elements": "O Si Si Si O O O Si O O O Si Si O Si O Si Si Si O Si O O Si O O O Si Si O O O O O Si O O Si O O Si O O O O Si O O Si O O O O Si O Si O O O Si Si O O Si O O O O O O O O O O O O O O O Hf O O O Hf O O O Hf O O Hf O Hf O O O O Hf O O O Hf O O Hf O O Hf Hf Hf O O O Hf O Hf O O O O O Hf Hf Hf Hf O O O Hf Hf O O Hf O O O Hf Hf Hf O Hf O O O O O In O O Ti Ti O Ti O In In O In O O O Ti O O O O", "tags": "0011110000011011100100011010011000111010011111001101010011111000110111101221211111121212122121112112222112212112212122121212211112221222112122211111111111111111111111", "positions_angstrom": [[3.377, 3.662, 5.878], [4.443, 4.417, 6.862], [7.04, 6.417, 9.061], [4.077, 0.618, 12.476], [7.695, 8.884, 12.218], [5.722, 4.529, 13.519], [4.053, 10.207, 8.326], [3.452, 9.07, 7.324], [10.32, 10.194, 5.691], [0.429, 7.787, 6.975], [9.6, 4.135, 7.189], [6.487, 9.831, 11.733], [4.971, 10.452, 9.613], [0.727, 4.237, 5.234], [6.247, 7.904, 15.939], [4.121, 0.654, 10.812], [0.572, 7.811, 11.382], [1.226, 7.245, 8.323], [0.24, 4.218, 8.308], [6.325, 6.674, 14.829], [5.361, 7.169, 6.806], [0.87, 9.965, 8.146], [9.397, 2.346, 5.201], [8.118, 7.407, 11.654], [0.899, 1.188, 9.899], [4.699, 8.564, 6.419], [7.654, 2.717, 9.565], [9.644, 3.925, 5.602], [10.428, 0.563, 8.821], [4.312, 6.63, 12.943], [8.936, 0.279, 9.438], [4.219, 6.012, 6.739], [7.773, 5.666, 7.834], [6.551, 6.678, 5.814], [1.021, 2.627, 10.595], [5.141, 2.005, 20.052], [10.497, 3.664, 9.811], [0.819, 9.331, 6.646], [6.52, 7.121, 17.414], [2.749, 7.837, 8.161], [1.814, 3.294, 6.081], [7.945, 7.32, 10.036], [4.384, 2.038, 13.155], [5.37, 10.12, 12.867], [5.204, 3.207, 10.623], [2.99, 5.864, 12.286], [6.019, 4.172, 6.469], [0.948, 5.666, 8.419], [7.562, 1.109, 9.731], [6.238, 0.705, 8.901], [9.992, 1.498, 7.568], [0.511, 9.359, 11.805], [1.41, 1.772, 5.67], [3.865, 3.915, 10.025], [2.364, 9.515, 6.195], [7.235, 5.285, 6.324], [3.53, 5.306, 10.829], [1.826, 6.975, 12.019], [0.652, 7.749, 9.758], [6.756, 3.71, 10.535], [5.793, 6.111, 13.361], [4.112, 3.984, 8.386], [5.928, 7.349, 8.334], [10.37, 1.303, 5.986], [6.491, 5.19, 9.935], [0.47, 2.367, 12.098], [1.483, 3.366, 7.679], [9.677, 7.1, 11.934], [5.72, 9.224, 10.422], [7.599, 3.751, 11.885], [2.555, 3.044, 10.419], [8.346, 4.826, 5.208], [1.67, 7.011, 16.339], [3.393, 5.345, 21.982], [10.391, 0.094, 21.979], [1.321, 3.858, 19.206], [6.891, 7.872, 21.792], [3.627, 3.242, 15.522], [1.818, 9.58, 16.481], [3.254, 7.856, 19.711], [5.152, 7.103, 20.094], [1.644, 1.398, 20.174], [0.025, 9.267, 14.535], [10.392, 3.871, 23.368], [8.698, 9.152, 19.953], [8.64, 2.577, 23.739], [0.045, 1.343, 18.05], [1.642, 1.208, 22.261], [4.681, 8.34, 15.828], [5.141, 7.83, 23.747], [3.393, 3.87, 23.364], [7.254, 9.078, 15.512], [5.144, 1.207, 22.262], [1.468, 9.144, 19.684], [1.707, 6.61, 20.07], [6.833, 4.673, 18.922], [3.39, 2.619, 21.778], [8.408, 0.094, 18.35], [3.656, 4.328, 18.447], [1.646, 5.018, 23.798], [3.392, 0.092, 21.976], [8.642, 6.463, 22.279], [1.641, 2.577, 23.732], [2.406, 4.723, 13.323], [10.465, 2.522, 19.708], [8.642, 10.274, 23.795], [10.393, 5.347, 21.986], [6.953, 8.006, 19.581], [10.391, 9.127, 23.374], [10.456, 8.058, 16.051], [10.365, 6.242, 18.321], [5.142, 2.576, 23.734], [10.384, 2.622, 21.78], [5.37, 2.964, 14.621], [5.142, 5.016, 23.797], [10.305, 7.938, 19.598], [10.383, 7.874, 21.793], [8.639, 7.831, 23.754], [3.538, 9.244, 18.284], [6.891, 2.62, 21.779], [1.259, 4.241, 16.291], [8.641, 1.21, 22.264], [1.76, 0.074, 18.226], [5.144, 6.459, 22.275], [6.893, 3.869, 23.367], [6.717, 9.57, 18.481], [9.943, 8.989, 17.794], [6.196, 4.231, 16.165], [0.686, 0.137, 13.305], [3.392, 9.126, 23.371], [6.894, 5.346, 21.984], [1.643, 10.272, 23.792], [6.991, 2.741, 19.624], [5.141, 10.272, 23.793], [1.639, 7.831, 23.746], [8.644, 5.018, 23.799], [1.758, 5.39, 17.886], [3.289, 2.676, 19.51], [6.892, 9.125, 23.373], [8.654, 1.363, 20.113], [1.642, 6.46, 22.276], [6.893, 0.092, 21.979], [3.39, 7.87, 21.79], [8.513, 6.653, 20.017], [3.07, 1.483, 18.016], [8.877, 0.637, 16.292], [5.277, 5.336, 17.67], [9.124, 6.734, 15.664], [9.069, 3.574, 14.626], [7.922, 0.203, 14.839], [2.073, 3.535, 14.769], [8.962, 3.908, 19.994], [3.115, 8.286, 16.708], [7.029, 6.458, 12.377], [10.027, 2.479, 16.168], [8.021, 5.063, 15.575], [2.665, 0.096, 13.035], [9.025, 2.722, 12.768], [7.195, 0.754, 11.296], [7.263, 1.721, 18.049], [9.07, 4.056, 17.318], [8.73, 5.127, 18.741], [1.046, 1.959, 14.74], [6.706, 1.472, 14.788], [9.122, 0.771, 13.492], [3.454, 6.737, 17.941]]}, "structure_after_r2SCAN": {"cell_angstrom": [10.5, 10.5, 29.0], "elements": "O Si Si Si O O O Si O O O Si Si O Si O Si Si Si O Si O O Si O O O Si Si O O O O O Si O O Si O O Si O O O O Si O O Si O O O O Si O Si O O O Si Si O O Si O O O O O O O O O O O O O O O Hf O O O Hf O O O Hf O O Hf O Hf O O O O Hf O O O Hf O O Hf O O Hf Hf Hf O O O Hf O Hf O O O O O Hf Hf Hf Hf O O O Hf Hf O O Hf O O O Hf Hf Hf O Hf O O O O O In O O Ti Ti O Ti O In In O In O O O Ti O O O O", "tags": "0011110000011011100100011010011000111010011111001101010011111000110111101221211111121212122121112112222112212112212122121212211112221222112122211111111111111111111111", "positions_angstrom": [[3.377, 3.662, 5.878], [4.443, 4.417, 6.862], [7.078, 6.461, 9.048], [4.255, 0.718, 12.45], [7.84, 9.002, 12.098], [5.828, 4.695, 13.446], [4.053, 10.207, 8.326], [3.452, 9.07, 7.324], [10.32, 10.194, 5.691], [0.429, 7.787, 6.975], [9.6, 4.135, 7.189], [6.589, 9.913, 11.67], [5.021, 10.492, 9.569], [0.727, 4.237, 5.234], [6.507, 8.108, 15.826], [4.223, 0.719, 10.788], [0.709, 7.902, 11.36], [1.226, 7.245, 8.323], [0.24, 4.218, 8.308], [6.509, 6.853, 14.743], [5.361, 7.169, 6.806], [0.87, 9.965, 8.146], [9.397, 2.346, 5.201], [8.26, 7.519, 11.567], [0.935, 1.218, 9.856], [4.699, 8.564, 6.419], [7.694, 2.793, 9.509], [9.644, 3.925, 5.602], [10.428, 0.563, 8.821], [4.478, 6.806, 12.848], [8.944, 0.307, 9.448], [4.219, 6.012, 6.739], [7.773, 5.666, 7.834], [6.551, 6.678, 5.814], [1.1, 2.649, 10.552], [5.489, 2.306, 19.958], [10.527, 3.673, 9.823], [0.819, 9.331, 6.646], [6.804, 7.374, 17.306], [2.749, 7.837, 8.161], [1.814, 3.294, 6.081], [8.056, 7.37, 9.956], [4.616, 2.132, 13.114], [5.5, 10.169, 12.834], [5.276, 3.25, 10.6], [3.162, 5.995, 12.235], [6.019, 4.172, 6.469], [0.948, 5.666, 8.419], [7.586, 1.187, 9.677], [6.269, 0.764, 8.84], [9.992, 1.498, 7.568], [0.702, 9.456, 11.762], [1.41, 1.772, 5.67], [3.933, 3.957, 10.018], [2.364, 9.515, 6.195], [7.235, 5.285, 6.324], [3.642, 5.372, 10.793], [1.969, 7.07, 11.976], [0.681, 7.783, 9.747], [6.815, 3.771, 10.512], [5.948, 6.268, 13.288], [4.112, 3.984, 8.386], [5.928, 7.349, 8.334], [10.37, 1.303, 5.986], [6.539, 5.269, 9.971], [0.612, 2.376, 12.073], [1.483, 3.366, 7.679], [9.805, 7.221, 11.914], [5.808, 9.286, 10.375], [7.671, 3.802, 11.856], [2.622, 3.095, 10.416], [8.346, 4.826, 5.208], [1.965, 7.263, 16.263], [3.738, 5.662, 21.879], [10.736, 0.412, 21.876], [1.666, 4.121, 19.116], [7.236, 8.19, 21.689], [3.894, 3.364, 15.5], [2.107, 9.844, 16.375], [3.59, 8.129, 19.595], [5.487, 7.397, 20.009], [1.987, 1.677, 20.072], [0.221, 9.467, 14.492], [10.738, 4.188, 23.265], [9.031, 9.442, 19.876], [8.986, 2.895, 23.636], [0.364, 1.605, 17.956], [1.987, 1.525, 22.159], [4.966, 8.614, 15.709], [5.486, 8.147, 23.644], [3.738, 4.187, 23.262], [7.545, 9.241, 15.397], [5.489, 1.524, 22.159], [1.791, 9.417, 19.567], [2.054, 6.89, 19.974], [7.16, 4.968, 18.812], [3.736, 2.936, 21.675], [8.725, 0.365, 18.276], [3.987, 4.598, 18.341], [1.991, 5.335, 23.696], [3.737, 0.409, 21.873], [8.987, 6.78, 22.176], [1.986, 2.894, 23.63], [2.635, 4.87, 13.306], [10.804, 2.795, 19.604], [8.987, 10.591, 23.693], [10.738, 5.664, 21.883], [7.286, 8.273, 19.482], [10.736, 9.444, 23.271], [10.714, 8.254, 15.988], [10.698, 6.511, 18.236], [5.487, 2.894, 23.631], [10.73, 2.94, 21.678], [5.598, 3.112, 14.547], [5.488, 5.334, 23.694], [10.63, 8.223, 19.498], [10.728, 8.191, 21.69], [8.984, 8.148, 23.651], [3.851, 9.514, 18.164], [7.236, 2.938, 21.676], [1.578, 4.48, 16.242], [8.986, 1.528, 22.161], [2.104, 0.346, 18.112], [5.489, 6.776, 22.172], [7.238, 4.187, 23.264], [7.034, 9.843, 18.395], [10.223, 9.226, 17.704], [6.478, 4.41, 16.048], [0.875, 0.297, 13.206], [3.737, 9.443, 23.268], [7.239, 5.663, 21.881], [1.988, 10.59, 23.69], [7.34, 3.048, 19.522], [5.486, 10.59, 23.691], [1.984, 8.148, 23.643], [8.989, 5.336, 23.697], [2.1, 5.651, 17.799], [3.626, 2.946, 19.402], [7.237, 9.442, 23.27], [8.992, 1.657, 20.022], [1.987, 6.777, 22.173], [7.238, 0.41, 21.876], [3.735, 8.188, 21.688], [8.849, 6.938, 19.912], [3.432, 1.741, 17.924], [9.16, 0.847, 16.218], [5.607, 5.574, 17.535], [9.366, 6.929, 15.64], [9.329, 3.771, 14.499], [8.19, 0.381, 14.778], [2.34, 3.694, 14.75], [9.313, 4.201, 19.853], [3.401, 8.55, 16.592], [7.2, 6.569, 12.318], [10.263, 2.697, 16.076], [8.28, 5.257, 15.434], [2.844, 0.232, 13.033], [9.163, 2.838, 12.688], [7.221, 0.866, 11.246], [7.609, 2.017, 17.96], [9.378, 4.322, 17.186], [9.073, 5.416, 18.594], [1.283, 2.146, 14.706], [6.979, 1.656, 14.697], [9.306, 0.893, 13.381], [3.788, 7.008, 17.834]]}, "run_times": ["melt and quench of 2 cells with the learned potential PET-MAD, 64 runs (166 atoms): 2,006 to 6,057 s each on 4 vCPUs (AMD EPYC, Intel Xeon).", "r²SCAN relaxation, 127 runs (166 atoms): 87 to 971 s each on 16 vCPUs (AMD EPYC, Intel Xeon).", "HSE06 single point, 4 runs (166 atoms): 554 to 1,938 s each on 16 vCPUs (AMD EPYC, Intel Xeon)."]}